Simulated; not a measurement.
{"formula": "YPd15Sn4", "space_group": "P4/mmm", "property": "plasma frequency and Fermi velocity", "method": {"name": "r²SCAN", "program": "The DFT code and BoltzTraP2 26.3.1", "known_error": "In our tests on 28 metals, its plasma frequencies missed the measured ones by 13% in the median and were mostly too high, most of all in the magnets Fe and FeSn, at 1.7 and 2.6 times the measured."}, "notes": ["BoltzTraP2 interpolated the bands from 455 irreducible k-points. The sums over the Fermi surface are at 300 K, without spin–orbit coupling. The plasma frequency is Drude's, unscreened. All electrons are taken to have one mean free path λ, which isn't calculated. Correlations that make electrons heavier are left out."], "values": {"plasma_frequency_eV": 2.15, "rms_fermi_velocity_1e5_m_per_s": 4.99, "resistivity_times_mean_free_path_1e-16_ohm_m2": 54.3, "lowest_plasma_frequency_eV": 1.57, "highest_plasma_frequency_eV": 2.4, "resistivity_times_mean_free_path_along_best_axis_1e-16_ohm_m2": 44.4, "resistivity_times_mean_free_path_along_worst_axis_1e-16_ohm_m2": 98.0}, "structure": {"cell": {"a": 4.029, "c": 20.022}, "sites": [["Y", "1a", 0, 0, 0], ["Pd", "1c", 0.5, 0.5, 0], ["Pd", "2e", 0, 0.5, 0.5], ["Pd", "2h", 0.5, 0.5, 0.2032], ["Pd", "2h", 0.5, 0.5, 0.4007], ["Pd", "4i", 0, 0.5, 0.1049], ["Pd", "4i", 0, 0.5, 0.3017], ["Sn", "2g", 0, 0, 0.2029], ["Sn", "2g", 0, 0, 0.401]], "relaxed_in": "r²SCAN", "starting_structure": "a calculated one from the Alexandria database"}, "ground_state": {"method": "r²SCAN", "program": "dft", "energy_above_hull_meV_per_atom": 2, "magnetic_order": "none"}, "notes_on_the_results": {"notes": ["The plasma frequency is 2.40 eV in the ab plane and 1.57 along c, with a root mean square of 2.15. On their own k-mesh, these sums have 0.12 states per eV and atom at the Fermi level.", "The resistivity times λ is 44.4 × 10⁻¹⁶ Ω m² in the ab plane and 98.0 along c, with a harmonic mean of 54.3."]}, "run_times": {"this_property": ["r²SCAN single point with band energies, 7 runs (20 atoms, 144 k-points): from 33 s (bands at 84 k-points) to 2.2 min (bands at 320 k-points) on 16 vCPUs (Intel Xeon), summing to 8.6 min.", "BoltzTraP2, band interpolation and Boltzmann transport, 4 runs (20 atoms, 14 bands): from 4 s (40 irreducible k-points) to 9 s (455 irreducible k-points) on 4 vCPUs (Intel Xeon), summing to 24 s.", "Together these used 2.3 vCPU-hours."]}}